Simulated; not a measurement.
{"formula": "SrAg2NpBr8", "space_group": "P-1", "property": "magnetic ground state among collinear orders", "method": {"name": "r²SCAN+rVV10", "program": "dft", "known_error": "On compounds of Ce, Yb and the actinides in our tests, it told rightly whether a magnet has a net moment or is an antiferromagnet in 29 of 41, and gave moments to 30 of 43 that have no magnetic order."}, "notes": ["The moments are spins alone, and a site's is that within a sphere whose radius is about 0.4 of its atom's shortest bond.", "A label such as Br3 counts that element's sites, in the structure's order.", "The values with spin–orbit coupling rest on a further run, with no atom moved and the spins started along c. All the others leave it out. A small change in an actinide's spin doesn't show that the coupling matters little.", "A partly filled 5f shell has several states in r²SCAN, and a calculation can end in one that is up to 0.1 eV per atom above the lowest, with another gap and another ranking of the magnetic orders.", "The moments on neptunium are the spins alone, without the orbital moment, which opposes the spin and is usually as large or larger. The real moments on neptunium, and their order, may be quite different, or they may vanish.", "r²SCAN puts the filled 5f levels of neptunium too high and the empty ones too low, so the real gap may be much wider than r²SCAN's, as it was by 1.5 to 2 eV in our tests of three dioxides."], "caution": "Some of these results are doubtful; see the notes after them.", "structure": {"cell": {"a": 6.76, "b": 6.863, "c": 8.874, "alpha": 70.9, "beta": 89.62, "gamma": 78.57}, "sites": [["Ag", "2i", 0.5102, 0.2908, 0.1926], ["Sr", "1a", 0, 0, 0], ["Np", "1b", 0, 0, 0.5], ["Br", "2i", 0.0833, 0.2758, 0.2029], ["Br", "2i", 0.1296, 0.232, 0.6674], ["Br", "2i", 0.3794, 0.7601, 0.5147], ["Br", "2i", 0.4196, 0.7389, 0.0879]], "relaxed_in": "r²SCAN+rVV10", "starting_structure": "a calculated one from the Alexandria database"}, "values": {"magnetic_order": "ferromagnetic", "kind_of_order_is_decided_in_this_method": false, "net_moment_μB_per_formula_unit": 3.0, "magnetisation_T": 0.092, "site_moments_μB": {"Np": 2.98, "Br3": -0.04}, "with_spin_orbit": {"sizes_of_spin_moments_μB": {"Np": 2.83}, "net_spin_moment_μB_per_formula_unit": 2.88}, "without_it_on_the_same_k_points": {"sizes_of_spin_moments_μB": {"Np": 2.98}, "net_spin_moment_μB_per_formula_unit": 3.0}, "list_of_orders": [{"order": "spins opposed in all of the Np–Np pairs at 6.76 Å, none at 6.86 Å and none at 8.87 Å", "energy_meV_per_magnetic_atom": -0.2}, {"order": "spins opposed in all of the Np–Np pairs at 6.76 Å, none at 6.86 Å and all at 8.87 Å", "energy_meV_per_magnetic_atom": -0.2}, {"order": "spins opposed in all of the Np–Np pairs at 6.76 Å, all at 6.86 Å and none at 8.87 Å", "energy_meV_per_magnetic_atom": -0.1}, {"order": "spins opposed in none of the Np–Np pairs at 6.76 Å, all at 6.86 Å and none at 8.87 Å", "energy_meV_per_magnetic_atom": -0.1}, {"order": "parallel spins", "energy_meV_per_magnetic_atom": 0}]}, "ground_state": {"method": "r²SCAN+rVV10", "program": "dft", "energy_above_hull_meV_per_atom": 40}, "notes_on_the_results": {"notes": ["By their coarse meshes of k-points, the list's energies can be several meV off.", "The lowest orders that were compared lie within 1 meV per magnetic atom of each other, so in this method the crystal would order only below about 10 K, if at all, unless other pairs of spins couple more strongly.", "The magnetic order is undecided, since the lowest states are too close to rank with confidence. One of them has opposed spins and no net moment, and the values are for another.", "No state is clearly lower than this one, of those found from 13 collinear starts. The list's distances and energies, per Np, are from rougher runs with fewer k-points, on the structure relaxed from parallel spins. With the full k-points, and relaxed only where that promised a gain, the best other state lies 0.2 meV per Np lower. That is so slight that parallel spins are shown by convention. The list leaves out further states, from −0.1 up."]}}